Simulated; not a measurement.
{"series": "The Σ3 (771)/(113)[1-10] asymmetric tilt boundary in fcc crystals", "what_changes": "the crystal", "about": "These values are gathered from the members' own records, and the series may have further members that aren't given here. A pair of members is compared in the methods that have both. The methods disagree on it if two put it in opposite orders, each by more than any stated margin, and it's otherwise too close to tell if one is within that margin. Signs are counted likewise. A percentage is null where the mean size is within the margin. Agreement between methods doesn't show that they're right.", "quantities": [{"quantity": "the boundary's energy, in J/m²", "methods_and_checks": [{"for": ["Ag", "Al", "Au", "Cu", "Ir", "Rh"], "about": "DFT at 0 K in the DFT code, on the lowest form that a search with potentials found, but for any that was set aside. r²SCAN relaxed it, and PBEsol and RPBE are single points, scaled to their own bulk volumes. The parted faces keep the boundary's repeat, with no larger reconstruction, and may keep part of the boundary. This sort missed its lab check, of clean boundaries in metals. The median of three of our higher-energy boundaries stood for a polycrystal. The energies were measured hot, and ours are at 0 K. Works of separation are unchecked."}, {"for": ["Co", "Ni", "Pd", "Pt"], "about": "DFT at 0 K in the DFT code, on the lowest form that a search with potentials found, but for any that was set aside. The parted faces keep the boundary's repeat, with no larger reconstruction, and may keep part of the boundary. This sort missed its lab check, of clean boundaries in metals. The median of three of our higher-energy boundaries stood for a polycrystal. The energies were measured hot, and ours are at 0 K. Works of separation are unchecked."}], "members": [{"member": "Ag", "r²SCAN": 0.242, "PBEsol": 0.288, "RPBE": 0.193}, {"member": "Al", "r²SCAN": 0.326, "PBEsol": 0.265, "RPBE": 0.238}, {"member": "Au", "r²SCAN": 0.177, "PBEsol": 0.241, "RPBE": 0.146}, {"member": "Co"}, {"member": "Cu", "r²SCAN": 0.42, "PBEsol": 0.433, "RPBE": 0.339}, {"member": "Ir", "r²SCAN": 1.016, "PBEsol": 1.077, "RPBE": 0.917}, {"member": "Ni"}, {"member": "Pd"}, {"member": "Pt"}, {"member": "Rh", "r²SCAN": 0.816, "PBEsol": 0.884, "RPBE": 0.724}]}, {"quantity": "the work of separation, in J/m²", "methods_and_checks": [{"for": ["Ag", "Al", "Au", "Cu", "Ir", "Rh"], "about": "DFT at 0 K in the DFT code, on the lowest form that a search with potentials found, but for any that was set aside. r²SCAN relaxed it, and PBEsol and RPBE are single points, scaled to their own bulk volumes. The parted faces keep the boundary's repeat, with no larger reconstruction, and may keep part of the boundary. This sort missed its lab check, of clean boundaries in metals. The median of three of our higher-energy boundaries stood for a polycrystal. The energies were measured hot, and ours are at 0 K. Works of separation are unchecked."}, {"for": ["Co", "Ni", "Pd", "Pt"], "about": "DFT at 0 K in the DFT code, on the lowest form that a search with potentials found, but for any that was set aside. The parted faces keep the boundary's repeat, with no larger reconstruction, and may keep part of the boundary. This sort missed its lab check, of clean boundaries in metals. The median of three of our higher-energy boundaries stood for a polycrystal. The energies were measured hot, and ours are at 0 K. Works of separation are unchecked."}], "members": [{"member": "Ag", "r²SCAN": 1.89, "PBEsol": 2.08, "RPBE": 1.13}, {"member": "Al", "r²SCAN": 1.88, "PBEsol": 2.01, "RPBE": 1.54}, {"member": "Au", "r²SCAN": 1.86, "PBEsol": 2.11, "RPBE": 1.09}, {"member": "Co"}, {"member": "Cu", "r²SCAN": 3.26, "PBEsol": 3.44, "RPBE": 2.33}, {"member": "Ir", "r²SCAN": 5.18, "PBEsol": 5.52, "RPBE": 4.25}, {"member": "Ni"}, {"member": "Pd"}, {"member": "Pt"}, {"member": "Rh", "r²SCAN": 4.51, "PBEsol": 4.92, "RPBE": 3.61}]}, {"quantity": "the excess volume, in Å³/Å²", "methods_and_checks": [{"for": ["Ag", "Al", "Au", "Cu", "Ir", "Rh"], "about": "DFT at 0 K in the DFT code, on the lowest form that a search with potentials found, but for any that was set aside. r²SCAN relaxed it, and PBEsol and RPBE are single points, scaled to their own bulk volumes. The parted faces keep the boundary's repeat, with no larger reconstruction, and may keep part of the boundary. This sort missed its lab check, of clean boundaries in metals. The median of three of our higher-energy boundaries stood for a polycrystal. The energies were measured hot, and ours are at 0 K. Works of separation are unchecked."}, {"for": ["Co", "Ni", "Pd", "Pt"], "about": "DFT at 0 K in the DFT code, on the lowest form that a search with potentials found, but for any that was set aside. The parted faces keep the boundary's repeat, with no larger reconstruction, and may keep part of the boundary. This sort missed its lab check, of clean boundaries in metals. The median of three of our higher-energy boundaries stood for a polycrystal. The energies were measured hot, and ours are at 0 K. Works of separation are unchecked."}], "members": [{"member": "Ag", "r²SCAN": 0.14}, {"member": "Al", "r²SCAN": 0.18}, {"member": "Au", "r²SCAN": 0.17}, {"member": "Co"}, {"member": "Cu", "r²SCAN": 0.12}, {"member": "Ir", "r²SCAN": 0.19}, {"member": "Ni"}, {"member": "Pd"}, {"member": "Pt"}, {"member": "Rh", "r²SCAN": 0.18}]}]}